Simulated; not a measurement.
{"material": "amorphous Y₀.₆Al₀.₄O₁.₅ on Si", "family": "amorphous insulators on silicon, germanium and other cubic channels", "design": {"channel": "Si", "host": "Y", "guest": "Al", "share": 0.4, "nitrogen": 0}, "what": "one periodic stack of amorphous Y₀.₆Al₀.₄O₁.₅ and Si(001), with two interfaces", "formula": "Al19Y29O88Si88", "method": "A stack is periodic, with two abrupt interfaces on Si(001), and has no native oxide, interlayer, hydrogen or fixed charge. The insulator has just enough extra anions to take the electrons of the faces' cut bonds. The insulator was melted and quenched between the faces by the learned potential PET-MAD, with every mass set to 25 u, under restraints that keep the channel whole, its back bonds free of anions, the anions apart and the film unpolarised. Then r²SCAN relaxed it for up to about eight steps at one k-point, with the channel's inner planes held, and lined up the two sides by the potentials at their atoms. The insulator's edges are medians over 6 cells of the glass alone, which PET-MAD quenched and r²SCAN relaxed. They are from PBE0 with 1/ε∞ of exact exchange, in one snapshot of PET-MAD's zero-point and 300 K vibrations. The channel's edges are HSE06's at r²SCAN's lattice, with the valence edge raised as spin–orbit coupling raises r²SCAN's. The code is our DFT code, but for the channel's lattice and spin–orbit shift and the glass's ε∞, which are VASP's.", "check_against_measurements": {"summary": "This method failed its check, against internal photoemission from one group on 12 channels and photoemission from seven groups on silicon. Between channels, a change in the insulator's conduction edge over the channel's valence edge was 0.68 eV off (root mean square), where 0.5 was allowed and predicting no change gives 0.70. A change of insulator was 0.69 eV off for electrons, against 0.64, and 0.87 for holes, against 0.92. Without silica, both were about twice as far off as predicting no change. Against internal photoemission, the conduction edges of insulators other than silica lay 0.5 eV too low on silicon, on average, and 0.5 eV too high on germanium. Barriers for holes were 0.7 eV too high on average, and Al₂O₃'s and HfO₂'s on silicon 0.9 to 2.3 eV too high. Nine of the alloy channels weren't compared, SiGe among them. The channel's gap, which the barrier for electrons subtracts, is unchecked, as are the density, the permittivity and the bonds.", "properties": {}}, "caveats": ["The potential feels no long-range field, and it sets where the ions near the interface end up, and so the interface's dipole. Melting eight pairs again in r²SCAN moved their mean barriers by up to 0.7 eV, and the standard errors leave that out.", "A stack has a gap if r²SCAN gives it over 0.3 eV at its one k-point. The others are averaged in, and the mean is unsound if they are the majority.", "By our own rule, a cell is partly crystallised if its cations' strongest Bragg peak is over half a perfect crystal's. Glassy ones have 0.15 to 0.4 of it, and some lie between.", "The hybrid's gaps of these glasses can miss those of real films by about 2 eV either way. Silica's is 9.9 eV against a measured 8.9 (Afanas'ev and Stesmans, 2000)."], "against_photoemission": "This very pair wasn't compared. In the check's Y₂O₃ on Si, the insulator's conduction edge over the channel's valence edge is 0.13 eV below the median of 2 series of measurements (whose values span 0.4 eV), and the barrier for holes is 0.14 eV below the median of 2 series of measurements (whose values span 0.8 eV). This design may miss by another amount.", "this_stack": {"electron_barrier_ev": 1.853, "hole_barrier_ev": 3.235, "r2scan_gap_at_one_k_point_ev": 1.13}, "mean_of_all_stacks": {"electron_barrier_ev": 1.752, "hole_barrier_ev": 3.337, "percent_with_a_gap": 100.0}, "partly_crystallised": false, "strongest_bragg_peak_of_the_cations": 0.207, "mean_atom_of_the_channel_faces": {"bonds_to_insulator_anions": 2.062, "bonds_to_insulator_cations": 0.062, "bonds_along_the_face": 0.0, "share_with_under_four_bonds": 0.0}, "largest_force_left_ev_angstrom": 0.113, "quench_ps": 13.8, "structure_from_learned_potential": {"lattice_angstrom": [[10.88, 0.0, 0.0], [0.0, 10.88, 0.0], [0.0, 0.0, 31.233]], "sites_fractional": [["Si", 0.0147, 0.0231, 0.4304], ["Si", 0.2265, 0.2276, 0.4337], ["Si", 0.987, 0.5046, 0.4294], ["Si", 0.2866, 0.7469, 0.4539], ["Si", 0.4811, 0.9742, 0.4373], ["Si", 0.784, 0.2903, 0.4394], ["Si", 0.5241, 0.5128, 0.4403], ["Si", 0.7308, 0.7212, 0.4338], ["Si", 0.1261, 0.3777, 0.3918], ["Si", 0.372, 0.1165, 0.3931], ["Si", 0.1313, 0.8637, 0.3963], ["Si", 0.3751, 0.6214, 0.3975], ["Si", 0.6295, 0.3767, 0.3944], ["Si", 0.8754, 0.14, 0.3919], ["Si", 0.6248, 0.8726, 0.3935], ["Si", 0.869, 0.628, 0.3861], ["Si", 0.0019, 0.255, 0.3471], ["Si", 0.2448, 0.9943, 0.3492], ["Si", 0.003, 0.7557, 0.3482], ["Si", 0.2541, 0.5023, 0.3499], ["Si", 0.5003, 0.2479, 0.3511], ["Si", 0.7503, 0.0025, 0.3504], ["Si", 0.4974, 0.7474, 0.3502], ["Si", 0.7462, 0.4963, 0.3466], ["Si", 0.125, 0.125, 0.3048], ["Si", 0.375, 0.375, 0.3048], ["Si", 0.125, 0.625, 0.3048], ["Si", 0.375, 0.875, 0.3048], ["Si", 0.625, 0.125, 0.3048], ["Si", 0.875, 0.375, 0.3048], ["Si", 0.625, 0.625, 0.3048], ["Si", 0.875, 0.875, 0.3048], ["Si", 0.0, 0.0, 0.2612], ["Si", 0.25, 0.25, 0.2612], ["Si", 0.0, 0.5, 0.2612], ["Si", 0.25, 0.75, 0.2612], ["Si", 0.5, 0.0, 0.2612], ["Si", 0.75, 0.25, 0.2612], ["Si", 0.5, 0.5, 0.2612], ["Si", 0.75, 0.75, 0.2612], ["Si", 0.125, 0.375, 0.2177], ["Si", 0.375, 0.125, 0.2177], ["Si", 0.125, 0.875, 0.2177], ["Si", 0.375, 0.625, 0.2177], ["Si", 0.625, 0.375, 0.2177], ["Si", 0.875, 0.125, 0.2177], ["Si", 0.625, 0.875, 0.2177], ["Si", 0.875, 0.625, 0.2177], ["Si", 0.0, 0.25, 0.1742], ["Si", 0.25, 0.0, 0.1742], ["Si", 0.0, 0.75, 0.1742], ["Si", 0.25, 0.5, 0.1742], ["Si", 0.5, 0.25, 0.1742], ["Si", 0.75, 0.0, 0.1742], ["Si", 0.5, 0.75, 0.1742], ["Si", 0.75, 0.5, 0.1742], ["Si", 0.125, 0.125, 0.1306], ["Si", 0.375, 0.375, 0.1306], ["Si", 0.125, 0.625, 0.1306], ["Si", 0.375, 0.875, 0.1306], ["Si", 0.625, 0.125, 0.1306], ["Si", 0.875, 0.375, 0.1306], ["Si", 0.625, 0.625, 0.1306], ["Si", 0.875, 0.875, 0.1306], ["Si", 0.9959, 0.0058, 0.0858], ["Si", 0.2455, 0.2532, 0.0847], ["Si", 0.9999, 0.5005, 0.0865], ["Si", 0.2503, 0.75, 0.0884], ["Si", 0.5031, 0.9975, 0.0865], ["Si", 0.7476, 0.2538, 0.0879], ["Si", 0.4968, 0.5047, 0.0854], ["Si", 0.7467, 0.7542, 0.0844], ["Si", 0.1178, 0.3785, 0.0385], ["Si", 0.3769, 0.1238, 0.0448], ["Si", 0.1236, 0.8726, 0.0465], ["Si", 0.3717, 0.6334, 0.041], ["Si", 0.625, 0.3785, 0.0437], ["Si", 0.8698, 0.1364, 0.0418], ["Si", 0.6288, 0.8845, 0.037], ["Si", 0.879, 0.6301, 0.0432], ["Si", 0.9616, 0.2815, 0.9935], ["Si", 0.2597, 0.9828, 0.0046], ["Si", 0.0196, 0.7409, 0.999], ["Si", 0.2224, 0.5317, 0.9985], ["Si", 0.5184, 0.2322, 0.0022], ["Si", 0.736, 0.0389, 0.9929], ["Si", 0.47, 0.7859, 0.9971], ["Si", 0.7634, 0.4941, 0.0017], ["Y", 0.7024, 0.739, 0.5393], ["Y", 0.0991, 0.1456, 0.6986], ["Al", 0.4305, 0.0345, 0.8482], ["O", 0.9933, 0.0144, 0.7941], ["Y", 0.0484, 0.2832, 0.6], ["O", 0.4468, 0.4518, 0.5737], ["O", 0.5126, 0.0783, 0.7162], ["O", 0.3513, 0.8933, 0.681], ["O", 0.71, 0.3261, 0.8509], ["O", 0.4401, 0.2936, 0.9636], ["O", 0.3561, 0.3284, 0.8861], ["O", 0.4898, 0.4366, 0.4842], ["O", 0.6466, 0.1753, 0.565], ["Al", 0.8906, 0.0015, 0.75], ["Al", 0.5741, 0.4295, 0.7088], ["Al", 0.4025, 0.4188, 0.9294], ["Y", 0.5159, 0.3568, 0.8446], ["O", 0.6273, 0.6217, 0.4536], ["O", 0.7969, 0.8886, 0.8491], ["O", 0.2885, 0.9847, 0.8244], ["Y", 0.829, 0.2988, 0.7846], ["O", 0.7826, 0.693, 0.6845], ["Y", 0.7873, 0.6495, 0.7621], ["O", 0.6891, 0.7094, 0.8906], ["Y", 0.2684, 0.1808, 0.9226], ["O", 0.9964, 0.241, 0.5335], ["O", 0.9321, 0.5279, 0.8851], ["O", 0.3304, 0.6537, 0.496], ["Y", 0.3297, 0.6671, 0.6982], ["O", 0.6103, 0.3003, 0.7444], ["O", 0.2792, 0.4846, 0.9542], ["O", 0.0257, 0.2598, 0.7488], ["O", 0.7012, 0.5744, 0.9642], ["O", 0.744, 0.2532, 0.4881], ["Al", 0.9712, 0.5454, 0.8304], ["Y", 0.3279, 0.3734, 0.6338], ["Y", 0.3992, 0.2254, 0.7525], ["O", 0.1263, 0.1175, 0.4507], ["O", 0.9326, 0.9851, 0.4723], ["O", 0.8941, 0.0884, 0.6022], ["O", 0.4081, 0.7446, 0.7573], ["O", 0.1946, 0.8203, 0.4911], ["Y", 0.0079, 0.0127, 0.9259], ["O", 0.7131, 0.1856, 0.6709], ["O", 0.6572, 0.441, 0.6589], ["O", 0.2866, 0.5672, 0.6352], ["O", 0.5017, 0.7526, 0.9454], ["O", 0.9996, 0.5915, 0.6523], ["Y", 0.0351, 0.4493, 0.7111], ["O", 0.2512, 0.2737, 0.5711], ["O", 0.8667, 0.8442, 0.7597], ["O", 0.4776, 0.0191, 0.62], ["O", 0.8137, 0.012, 0.9506], ["Al", 0.1917, 0.8669, 0.8517], ["Y", 0.812, 0.563, 0.6254], ["O", 0.8882, 0.4017, 0.4517], ["O", 0.3946, 0.859, 0.4563], ["O", 0.7721, 0.1073, 0.755], ["O", 0.6693, 0.701, 0.6068], ["O", 0.8467, 0.3866, 0.711], ["O", 0.594, 0.5595, 0.7411], ["O", 0.9616, 0.2817, 0.8385], ["O", 0.6426, 0.9091, 0.6689], ["O", 0.52, 0.502, 0.9059], ["Y", 0.9771, 0.7848, 0.6927], ["O", 0.1102, 0.4773, 0.5603], ["O", 0.1636, 0.7921, 0.8019], ["O", 0.9356, 0.6757, 0.5558], ["O", 0.8037, 0.7607, 0.4774], ["Y", 0.456, 0.6462, 0.5977], ["Y", 0.8479, 0.1002, 0.528], ["Y", 0.1129, 0.65, 0.6001], ["Y", 0.2965, 0.4384, 0.5234], ["O", 0.7238, 0.9369, 0.554], ["O", 0.2652, 0.3155, 0.7935], ["Y", 0.8664, 0.3415, 0.8938], ["O", 0.0327, 0.8808, 0.8691], ["Y", 0.1146, 0.1757, 0.8136], ["O", 0.5179, 0.8953, 0.8623], ["O", 0.0658, 0.8463, 0.6271], ["O", 0.2651, 0.2767, 0.4814], ["O", 0.2482, 0.0985, 0.7384], ["Al", 0.9347, 0.8697, 0.8182], ["O", 0.3222, 0.9792, 0.5441], ["O", 0.9875, 0.629, 0.7405], ["O", 0.4, 0.0427, 0.9049], ["O", 0.1262, 0.5447, 0.8135], ["O", 0.4227, 0.3755, 0.6961], ["O", 0.1184, 0.6336, 0.9855], ["O", 0.1651, 0.7727, 0.7203], ["Al", 0.6539, 0.155, 0.7226], ["O", 0.629, 0.7147, 0.8052], ["O", 0.0291, 0.5815, 0.4722], ["Al", 0.6544, 0.8146, 0.8488], ["Y", 0.7073, 0.0514, 0.6202], ["O", 0.8609, 0.4881, 0.7949], ["Al", 0.5996, 0.6275, 0.9256], ["O", 0.4997, 0.7936, 0.5429], ["Al", 0.7774, 0.3314, 0.6649], ["O", 0.366, 0.8916, 0.9803], ["Y", 0.8892, 0.7283, 0.8957], ["O", 0.2236, 0.5422, 0.7425], ["Al", 0.5057, 0.6373, 0.7811], ["Al", 0.4137, 0.8754, 0.9117], ["O", 0.42, 0.5152, 0.8059], ["Y", 0.6146, 0.3615, 0.5374], ["O", 0.9745, 0.8082, 0.9556], ["Al", 0.492, 0.9704, 0.6751], ["O", 0.8714, 0.3649, 0.62], ["O", 0.0372, 0.9691, 0.5467], ["O", 0.9917, 0.2271, 0.946], ["O", 0.2842, 0.7599, 0.581], ["O", 0.6216, 0.136, 0.9827], ["Y", 0.5276, 0.0104, 0.5446], ["O", 0.4771, 0.1628, 0.818], ["O", 0.2797, 0.813, 0.8932], ["Y", 0.9362, 0.4762, 0.5245], ["O", 0.1357, 0.087, 0.6215], ["Y", 0.1806, 0.125, 0.5261], ["Y", 0.9971, 0.803, 0.5019], ["Y", 0.2806, 0.9415, 0.6166], ["Al", 0.333, 0.8101, 0.5285], ["Al", 0.125, 0.6667, 0.7684], ["O", 0.1764, 0.0441, 0.9672], ["O", 0.9636, 0.9972, 0.6994], ["O", 0.1317, 0.1169, 0.8814], ["Al", 0.2631, 0.4743, 0.7938], ["O", 0.5382, 0.0453, 0.4776], ["O", 0.8559, 0.3887, 0.9784], ["O", 0.7438, 0.5084, 0.5486], ["O", 0.9283, 0.7023, 0.8248], ["Y", 0.2829, 0.9036, 0.7574], ["Al", 0.6481, 0.7501, 0.6619], ["O", 0.5007, 0.6888, 0.6633], ["O", 0.143, 0.3255, 0.6628], ["Al", 0.0174, 0.9844, 0.6027]]}, "structure_after_r2scan": {"lattice_angstrom": [[10.88, 0.0, 0.0], [0.0, 10.88, 0.0], [0.0, 0.0, 31.233]], "sites_fractional": [["Si", 0.0162, 0.0189, 0.4301], ["Si", 0.2269, 0.2243, 0.4331], ["Si", 0.988, 0.5006, 0.4287], ["Si", 0.2833, 0.7449, 0.4523], ["Si", 0.4801, 0.971, 0.4372], ["Si", 0.7869, 0.285, 0.4389], ["Si", 0.5272, 0.5104, 0.4402], ["Si", 0.7321, 0.7182, 0.4338], ["Si", 0.1277, 0.3758, 0.3914], ["Si", 0.3731, 0.1149, 0.393], ["Si", 0.1325, 0.8611, 0.3965], ["Si", 0.3776, 0.6188, 0.398], ["Si", 0.6317, 0.3735, 0.3949], ["Si", 0.8778, 0.136, 0.3919], ["Si", 0.626, 0.8711, 0.3941], ["Si", 0.8703, 0.6259, 0.3861], ["Si", 0.0015, 0.254, 0.3469], ["Si", 0.2448, 0.9938, 0.3491], ["Si", 0.0034, 0.7549, 0.3481], ["Si", 0.2551, 0.5024, 0.3496], ["Si", 0.5006, 0.2473, 0.3508], ["Si", 0.7501, 0.0012, 0.3502], ["Si", 0.4981, 0.7465, 0.3502], ["Si", 0.7461, 0.495, 0.3466], ["Si", 0.125, 0.125, 0.3048], ["Si", 0.375, 0.375, 0.3048], ["Si", 0.125, 0.625, 0.3048], ["Si", 0.375, 0.875, 0.3048], ["Si", 0.625, 0.125, 0.3048], ["Si", 0.875, 0.375, 0.3048], ["Si", 0.625, 0.625, 0.3048], ["Si", 0.875, 0.875, 0.3048], ["Si", 0.0, 0.0, 0.2612], ["Si", 0.25, 0.25, 0.2612], ["Si", 0.0, 0.5, 0.2612], ["Si", 0.25, 0.75, 0.2612], ["Si", 0.5, 0.0, 0.2612], ["Si", 0.75, 0.25, 0.2612], ["Si", 0.5, 0.5, 0.2612], ["Si", 0.75, 0.75, 0.2612], ["Si", 0.125, 0.375, 0.2177], ["Si", 0.375, 0.125, 0.2177], ["Si", 0.125, 0.875, 0.2177], ["Si", 0.375, 0.625, 0.2177], ["Si", 0.625, 0.375, 0.2177], ["Si", 0.875, 0.125, 0.2177], ["Si", 0.625, 0.875, 0.2177], ["Si", 0.875, 0.625, 0.2177], ["Si", 0.0, 0.25, 0.1742], ["Si", 0.25, 0.0, 0.1742], ["Si", 0.0, 0.75, 0.1742], ["Si", 0.25, 0.5, 0.1742], ["Si", 0.5, 0.25, 0.1742], ["Si", 0.75, 0.0, 0.1742], ["Si", 0.5, 0.75, 0.1742], ["Si", 0.75, 0.5, 0.1742], ["Si", 0.125, 0.125, 0.1306], ["Si", 0.375, 0.375, 0.1306], ["Si", 0.125, 0.625, 0.1306], ["Si", 0.375, 0.875, 0.1306], ["Si", 0.625, 0.125, 0.1306], ["Si", 0.875, 0.375, 0.1306], ["Si", 0.625, 0.625, 0.1306], ["Si", 0.875, 0.875, 0.1306], ["Si", 0.997, 0.0043, 0.0862], ["Si", 0.2464, 0.2521, 0.0851], ["Si", 0.0008, 0.4994, 0.0867], ["Si", 0.2515, 0.7483, 0.0885], ["Si", 0.5037, 0.9965, 0.0865], ["Si", 0.7488, 0.2523, 0.0881], ["Si", 0.498, 0.503, 0.0859], ["Si", 0.7475, 0.7531, 0.0847], ["Si", 0.1192, 0.3761, 0.0388], ["Si", 0.3764, 0.1223, 0.0448], ["Si", 0.1234, 0.8704, 0.0469], ["Si", 0.3728, 0.6297, 0.0411], ["Si", 0.6247, 0.3759, 0.0442], ["Si", 0.8716, 0.1334, 0.0424], ["Si", 0.6297, 0.8823, 0.0371], ["Si", 0.8792, 0.6286, 0.0436], ["Si", 0.9629, 0.2778, 0.9946], ["Si", 0.2605, 0.9791, 0.0052], ["Si", 0.0215, 0.737, 0.9996], ["Si", 0.224, 0.5282, 0.9989], ["Si", 0.5197, 0.2291, 0.0025], ["Si", 0.7375, 0.0367, 0.9939], ["Si", 0.4707, 0.7826, 0.9979], ["Si", 0.7651, 0.4901, 0.0029], ["Y", 0.702, 0.7325, 0.5386], ["Y", 0.1031, 0.1359, 0.6983], ["Al", 0.4337, 0.0241, 0.8477], ["O", 0.9968, 0.0049, 0.7945], ["Y", 0.0557, 0.2771, 0.5997], ["O", 0.4497, 0.4438, 0.5731], ["O", 0.5161, 0.0658, 0.7167], ["O", 0.3535, 0.8817, 0.6804], ["O", 0.7135, 0.3136, 0.8516], ["O", 0.4417, 0.2884, 0.9634], ["O", 0.3585, 0.3212, 0.886], ["O", 0.4917, 0.4342, 0.4842], ["O", 0.6453, 0.1678, 0.565], ["Al", 0.895, 0.9907, 0.7502], ["Al", 0.5775, 0.419, 0.7092], ["Al", 0.4031, 0.4134, 0.9291], ["Y", 0.52, 0.3466, 0.8449], ["O", 0.6292, 0.6197, 0.4548], ["O", 0.8012, 0.8784, 0.8492], ["O", 0.2909, 0.9746, 0.8242], ["Y", 0.833, 0.2884, 0.7853], ["O", 0.7856, 0.6837, 0.684], ["Y", 0.7908, 0.6382, 0.762], ["O", 0.6921, 0.7015, 0.8911], ["Y", 0.2723, 0.1721, 0.9224], ["O", 0.0002, 0.2315, 0.5338], ["O", 0.9355, 0.5191, 0.8855], ["O", 0.3284, 0.6484, 0.4952], ["Y", 0.334, 0.6557, 0.698], ["O", 0.6126, 0.289, 0.7448], ["O", 0.2807, 0.4794, 0.9547], ["O", 0.0318, 0.2499, 0.7487], ["O", 0.702, 0.5696, 0.9653], ["O", 0.7489, 0.2468, 0.488], ["Al", 0.9741, 0.535, 0.8308], ["Y", 0.3349, 0.3634, 0.6329], ["Y", 0.4022, 0.2159, 0.7525], ["O", 0.1277, 0.1132, 0.4502], ["O", 0.936, 0.9806, 0.4725], ["O", 0.8934, 0.0778, 0.6023], ["O", 0.4109, 0.7338, 0.7573], ["O", 0.1944, 0.8168, 0.4912], ["Y", 0.0084, 0.0065, 0.9262], ["O", 0.7174, 0.1756, 0.6719], ["O", 0.663, 0.4301, 0.66], ["O", 0.2899, 0.5567, 0.6347], ["O", 0.5043, 0.7481, 0.9462], ["O", 0.0032, 0.5832, 0.6521], ["Y", 0.0395, 0.4384, 0.7106], ["O", 0.2557, 0.265, 0.5704], ["O", 0.8715, 0.8334, 0.7599], ["O", 0.4764, 0.0146, 0.6203], ["O", 0.8149, 0.0084, 0.9515], ["Al", 0.1951, 0.8557, 0.8516], ["Y", 0.8152, 0.5508, 0.625], ["O", 0.8898, 0.3976, 0.4514], ["O", 0.3941, 0.8559, 0.4564], ["O", 0.7762, 0.0964, 0.7554], ["O", 0.6726, 0.6899, 0.606], ["O", 0.8504, 0.3771, 0.7132], ["O", 0.5965, 0.5489, 0.7415], ["O", 0.9676, 0.276, 0.8385], ["O", 0.643, 0.899, 0.6671], ["O", 0.5221, 0.496, 0.9065], ["Y", 0.9806, 0.7735, 0.6925], ["O", 0.1118, 0.4673, 0.5611], ["O", 0.1657, 0.7817, 0.8017], ["O", 0.9404, 0.667, 0.5554], ["O", 0.8058, 0.7576, 0.4775], ["Y", 0.4577, 0.6371, 0.5972], ["Y", 0.8505, 0.0914, 0.5276], ["Y", 0.1145, 0.6422, 0.5995], ["Y", 0.2998, 0.4324, 0.5226], ["O", 0.7234, 0.9286, 0.5537], ["O", 0.2692, 0.3056, 0.7938], ["Y", 0.871, 0.3327, 0.8939], ["O", 0.0371, 0.8714, 0.8693], ["Y", 0.1192, 0.1663, 0.8134], ["O", 0.5218, 0.8858, 0.8617], ["O", 0.0667, 0.8378, 0.6269], ["O", 0.2657, 0.2716, 0.4812], ["O", 0.2524, 0.0884, 0.7381], ["Al", 0.9389, 0.8595, 0.8184], ["O", 0.323, 0.9699, 0.5444], ["O", 0.9905, 0.617, 0.7406], ["O", 0.4023, 0.0324, 0.9045], ["O", 0.1288, 0.5337, 0.8135], ["O", 0.4265, 0.3656, 0.6959], ["O", 0.1198, 0.6301, 0.9859], ["O", 0.1685, 0.7602, 0.7203], ["Al", 0.6571, 0.1434, 0.7232], ["O", 0.6328, 0.705, 0.8052], ["O", 0.0321, 0.575, 0.472], ["Al", 0.6587, 0.8049, 0.8487], ["Y", 0.7063, 0.046, 0.6196], ["O", 0.8605, 0.4787, 0.7963], ["Al", 0.6018, 0.6214, 0.9263], ["O", 0.5005, 0.7853, 0.5428], ["Al", 0.783, 0.3211, 0.667], ["O", 0.3663, 0.8872, 0.9817], ["Y", 0.893, 0.7193, 0.8958], ["O", 0.2277, 0.5313, 0.7428], ["Al", 0.509, 0.6274, 0.7814], ["Al", 0.4178, 0.8659, 0.9108], ["O", 0.4234, 0.5054, 0.8065], ["Y", 0.6175, 0.3521, 0.5361], ["O", 0.9757, 0.8029, 0.9558], ["Al", 0.4933, 0.9607, 0.6746], ["O", 0.881, 0.3541, 0.6235], ["O", 0.0377, 0.9623, 0.5469], ["O", 0.9923, 0.2218, 0.9471], ["O", 0.286, 0.7505, 0.5807], ["O", 0.6244, 0.1348, 0.9832], ["Y", 0.5273, 0.0026, 0.5442], ["O", 0.4789, 0.1534, 0.8181], ["O", 0.285, 0.8017, 0.8925], ["Y", 0.9401, 0.4689, 0.5238], ["O", 0.137, 0.0787, 0.6211], ["Y", 0.1815, 0.1174, 0.5251], ["Y", 0.9988, 0.798, 0.5018], ["Y", 0.2813, 0.9328, 0.6158], ["Al", 0.3337, 0.8006, 0.5278], ["Al", 0.1282, 0.6556, 0.7682], ["O", 0.1782, 0.0375, 0.9669], ["O", 0.9697, 0.9864, 0.7], ["O", 0.1334, 0.1104, 0.8815], ["Al", 0.2668, 0.4642, 0.7942], ["O", 0.5357, 0.0425, 0.478], ["O", 0.8581, 0.3853, 0.98], ["O", 0.7502, 0.4938, 0.5499], ["O", 0.9329, 0.692, 0.825], ["Y", 0.2855, 0.8927, 0.7568], ["Al", 0.6514, 0.7401, 0.6608], ["O", 0.505, 0.6763, 0.6629], ["O", 0.1506, 0.3153, 0.6628], ["Al", 0.0181, 0.9766, 0.6028]]}, "definitions": "The barrier for holes is the channel's valence edge less the insulator's, and that for electrons is the insulator's conduction edge less the channel's. By our own rule, the glass's valence edge passes over one filled level for every 20 anions, which in oxides usually puts it 0.2 to 0.7 eV under the highest, and with nitrogen can put it further. Its conduction edge passes over up to as many empty levels that are spread over fewer than ten atoms.", "run_times": ["r²SCAN and HSE06 on the channel's crystal in our DFT code (8 atoms): 26 s on 16 vCPUs (Intel Xeon).", "melt, quench and vibrations of the glass with PET-MAD, 6 runs (105 atoms): 1,989 to 2,184 s each on 4 vCPUs (AMD EPYC).", "r²SCAN relaxation of the glass in our DFT code, 6 runs (105 atoms): 94 to 702 s each on 16 vCPUs (AMD EPYC, Intel Xeon).", "levels of the glass in our DFT code, once with HSE06 and twice with dielectric-dependent PBE0, 6 runs (105 atoms): 182 to 399 s each on 16 vCPUs (AMD EPYC, Intel Xeon).", "melt and quench of the insulator on the channel with PET-MAD, 10 runs (224 atoms): 549 to 5,176 s each on 16 vCPUs (AMD EPYC, Intel Xeon).", "r²SCAN relaxation of the stack in our DFT code, 10 runs (224 atoms): 84 to 418 s each on 16 vCPUs (AMD EPYC, Intel Xeon)."]}